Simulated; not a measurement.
{"material": "amorphous HfAl₂O₅", "defect": "As in place of Hf", "method": "These results are calculated by density functional theory, in the hybrid HSE06 unless a key names another functional. The film is modelled by 6 periodic cells, with no surface, which were chosen from 8 for a low energy and a wide gap. First the learned potential PET-MAD-S 1.6 quenched them from the melt at about 70 K/ps, with springs to keep hot anions from pairing. r²SCAN then aged each by keeping whichever of over 100 local disturbances lowered it, and r²SCAN+rVV10 relaxed it to zero stress. Plain r²SCAN then relaxed its atoms once more. Each site is a random Hf atom of a cell. The film only relaxes about the defect, and isn't melted or annealed with it, so an impurity that was there during growth may be bonded otherwise. Our plane-wave PAW DFT code relaxed each charge at fixed volume and spin, first in r²SCAN (500 eV) from distorted starts and from the neighbouring charges' structures, and then in HSE06 (450 eV) from the best of those, at the k-point (¼, ¼, ¼), with Γ too for the band edges. Spin–orbit coupling and zero-point motion are left out. Charged cells have Kumagai and Oba's correction, and vertical levels that of Gake et al., both in our own code, with the film's dielectric constants from perturbation theory in r²SCAN, at Γ in one to three of its cells.", "known_error": "In our tests, mostly on vacancies, H and main-group guests in oxides and nitrides, a site's thermodynamic level in HSE06 moved by 0.05 eV in VASP at the same structures (root mean square), by 0.2 in a cell four times as large, and by 0.2 with 60% more starts, which moved a mean of six sites by 0.1. Most hardly moved, and a few by 1 eV or more. Those starts moved HSE06's vertical levels by 0.4 eV, and formation energies in both HSE06 and r²SCAN by 0.2, apart from two sites in Si₃N₄. Where we compared them, HSE06's gaps of such cells lay from about 1.5 eV under measured ones (SiO₂ and AlN) to about 1 over (Nb₂O₅), so whether a level near an edge is in a real film's gap isn't settled.", "check_against_measurements": "In HSE06, eleven vertical levels in amorphous oxides were 0.9 eV from measured absorption, photoemission and detrapping energies (root mean square), which misses our bar of 0.6, though an absorption also has the attraction that these leave out. The error in a change was 1.2 eV, against 2.1 for predicting none. HSE06's thermodynamic levels in two silicate glasses failed against redox potentials in melts: under 80% of pairs were in order, and changes were worse than predicting none. A melt compensates each charge and these cells don't, and the errors follow the defect's charge, by about 1 eV for each unit.", "definitions": "A level is the Fermi level at which two relaxed charges are equal in energy, whatever barrier lies between them. A vertical level keeps the atoms of its first charge, and has no attraction between electron and hole. Each method's edges are its own highest filled and lowest empty levels of the same cell with nothing added. They can be tail states, and they and the film's own traps can lie on the miscoordinated atoms that a fast quench leaves. U is the level at which a charge gains an electron less that at which it loses one. It is given only at sites where every carrier is on or beside the defect, and the spin on the As changes in both steps with no bond between anions made or broken, so its mean needn't be the difference of the mean levels. A carrier counts as spread if under about half of it lies in a sphere of 15 atoms' volume. So small a cell can't hold a shallow, hydrogen-like state. A state with no unpaired electron is spin-restricted. Each method has its own state of each charge, which is the lowest that it found, except that one with a spread carrier has to be 0.7 eV lower to count, and one with a carrier trapped elsewhere 0.5 eV. Charges that weren't tried can be lower, as the film itself can trap further carriers. A bond is any contact within 0.45 Å of the covalent radii's sum that no third atom bridges at over 80°. Formation energies have the Fermi level at the method's own valence edge, and exchange atoms with black As and hcp Hf. They leave out what the glass itself gained, where undoing the defect shows a gain. If the As held all the change, its formal valence would be the charge plus 4. An atom's spin or share is that in its Voronoi cell.", "charges_tried": ["+1", "0", "−1"], "site": "3 of 6", "place_angstrom": [4.67, 6.72, 10.85], "bonds_of_the_Hf_that_was_there_in_r2scan": "O at 2.00, O at 2.04, O at 2.06, O at 2.10, O at 2.10, O at 2.25, O at 2.56 Å", "the_host_cells_atoms_by_number_of_bonds_in_r2scan": {"Al": {"4": 9, "5": 15, "6": 4}, "Hf": {"6": 4, "7": 8, "8": 2}, "O": {"2": 1, "3": 47, "4": 22}}, "structure_before_relaxing_made_from_the_r2scan_host": {"lattice_angstrom": [[10.481, 0.263, -0.038], [0.264, 10.59, -0.136], [-0.039, -0.135, 10.837]], "positions_angstrom": {"Al1": [2.54, 3.18, 4.39], "Al2": [7.61, 3.88, 3.61], "Al3": [4.09, 4.8, 6.17], "Al4": [2.14, 8.14, 10.09], "Al5": [4.67, 5.15, 3.28], "Al6": [9.76, 1.92, 10.57], "Al7": [1.59, 0.49, 8.94], "Al8": [3.72, 10.26, 3.5], "Al9": [9.7, 6.68, 6.04], "Al10": [6.31, 9.16, 2.06], "Al11": [3.95, 3.42, 10.56], "Al12": [9.69, 4.06, 1.84], "Al13": [10.24, 7.91, 8.89], "Al14": [7.59, 6.3, 1.47], "Al15": [4.96, 1.39, 8.42], "Al16": [0.6, 8.87, 3.81], "Al17": [2.54, 2.82, 7.79], "Al18": [7.03, 5.8, 5.54], "Al19": [2.71, 5.88, 8.88], "Al20": [3.35, 7.82, 2.44], "Al21": [9.65, 8.5, 0.91], "Al22": [8.26, 8.24, 3.76], "Al23": [1.1, 8.61, 6.72], "Al24": [0.82, 0.79, 4.53], "Al25": [1.73, 5.48, 1.15], "Al26": [1.81, 6.0, 4.28], "Al27": [3.59, 10.35, 6.35], "Al28": [10.05, 3.88, 5.13], "Hf29": [7.59, 8.49, 7.12], "Hf30": [1.92, 1.95, 1.38], "Hf31": [9.55, 1.03, 7.12], "Hf32": [7.17, 3.52, 10.49], "Hf33": [4.58, 7.74, 7.24], "Hf34": [7.5, 0.05, 9.79], "Hf35": [8.48, 0.85, 2.29], "Hf36": [7.74, 6.49, 9.3], "Hf37": [5.11, 1.92, 2.23], "Hf38": [4.42, 10.18, 0.06], "Hf39": [10.28, 4.29, 8.42], "Hf40": [7.05, 3.12, 7.06], "Hf41": [6.4, 0.3, 5.38], "O42": [5.92, 7.19, 5.9], "O43": [7.96, 4.56, 1.71], "O44": [9.86, 8.2, 7.03], "O45": [2.31, 8.97, 3.36], "O46": [3.54, 5.99, 7.27], "O47": [9.78, 6.16, 9.02], "O48": [5.51, 3.45, 0.78], "O49": [1.46, 7.47, 8.39], "O50": [1.8, 4.37, 8.51], "O51": [10.19, 2.38, 1.48], "O52": [0.83, 7.2, 5.14], "O53": [5.82, 8.59, 0.39], "O54": [3.98, 3.45, 3.28], "O55": [5.61, 10.54, 9.31], "O56": [8.08, 6.46, 7.06], "O57": [5.83, 0.27, 1.38], "O58": [9.23, 0.88, 9.25], "O59": [10.29, 5.06, 6.48], "O60": [0.83, 10.07, 7.77], "O61": [8.57, 6.69, 4.64], "O62": [2.51, 3.87, 0.84], "O63": [0.13, 5.12, 1.5], "O64": [9.0, 2.91, 7.6], "O65": [8.76, 10.03, 0.68], "O66": [7.3, 4.57, 8.74], "O67": [1.02, 1.2, 10.51], "O68": [7.99, 1.82, 0.42], "O69": [9.35, 3.62, 10.21], "O70": [10.23, 0.31, 3.19], "O71": [5.78, 4.56, 6.37], "O72": [2.15, 6.3, 10.61], "O73": [7.14, 7.6, 2.54], "O74": [0.38, 8.28, 10.57], "O75": [5.58, 1.7, 6.75], "O76": [7.02, 2.29, 3.01], "O77": [7.91, 10.47, 7.52], "O78": [7.94, 1.5, 5.73], "O79": [4.77, 8.89, 3.0], "O80": [2.9, 8.75, 6.54], "O81": [3.98, 2.82, 8.86], "O82": [4.47, 6.33, 1.99], "O83": [0.94, 2.09, 8.15], "O84": [2.09, 6.49, 2.61], "O85": [7.81, 9.14, 5.25], "O86": [3.59, 5.64, 4.64], "O87": [0.47, 9.8, 5.34], "O88": [3.74, 1.65, 11.16], "O89": [6.23, 7.64, 8.49], "O90": [0.09, 1.95, 5.62], "O91": [8.02, 4.15, 5.43], "O92": [2.73, 9.84, 9.73], "O93": [4.16, 5.06, 9.86], "O94": [9.83, 8.37, 2.75], "O95": [8.5, 8.55, 9.11], "O96": [3.12, 0.86, 7.83], "O97": [5.28, 9.72, 6.41], "O98": [4.96, 0.77, 4.01], "O99": [6.61, 2.11, 9.07], "O100": [3.21, 0.46, 2.07], "O101": [6.57, 5.88, 0.04], "O102": [3.09, 3.32, 6.12], "O103": [1.64, 2.03, 3.42], "O104": [3.3, 8.44, 0.77], "O105": [1.22, 4.37, 4.44], "O106": [2.6, 0.41, 5.05], "O107": [7.59, 10.04, 3.11], "O108": [8.67, 7.14, 0.4], "O109": [3.78, 7.56, 9.22], "O110": [6.33, 5.11, 3.8], "O111": [9.38, 3.67, 3.52], "As112": [4.67, 6.72, 10.85]}}, "gap_in_hse06_ev": 5.73, "gap_in_r2scan_ev": 4.53, "levels": [{"charges": "+1/0", "above_valence_edge_in_hse06_ev": 3.29, "below_conduction_edge_in_hse06_ev": 2.44, "above_valence_edge_in_r2scan_ev": 2.31}, {"charges": "0/−1", "above_valence_edge_in_hse06_ev": 2.67, "below_conduction_edge_in_hse06_ev": 3.06, "above_valence_edge_in_r2scan_ev": 1.87}, {"charges": "+1/−1", "above_valence_edge_in_hse06_ev": 2.98, "below_conduction_edge_in_hse06_ev": 2.75, "above_valence_edge_in_r2scan_ev": 2.09}], "vertical_levels": [{"from_charge": "+1", "to_charge": "0", "above_valence_edge_in_hse06_ev": 5.19, "below_conduction_edge_in_hse06_ev": 0.54}, {"from_charge": "0", "to_charge": "+1", "above_valence_edge_in_hse06_ev": 1.51, "below_conduction_edge_in_hse06_ev": 4.22}, {"from_charge": "0", "to_charge": "−1", "above_valence_edge_in_hse06_ev": 4.36, "below_conduction_edge_in_hse06_ev": 1.37}, {"from_charge": "−1", "to_charge": "0", "above_valence_edge_in_hse06_ev": 1.16, "below_conduction_edge_in_hse06_ev": 4.57}], "u_by_charge_in_hse06_ev": {"0": -0.62}, "states_in_hse06": [{"charge": "+1", "unpaired_electrons": 0, "lowest_of_the_charges_tried_at_fermi_levels": "below 2.98 eV", "formation_energy_in_r2scan_ev": 6.56, "correction_included_in_hse06_ev": -0.05, "bonds_of_the_added_As": "O at 1.76, O at 1.77, O at 1.79, O at 1.81, O at 1.82 Å", "unpaired_electrons_tried_in_either_method": [0], "starts": {"HSE06": 1, "r²SCAN": 7}, "largest_force_ev_per_angstrom": 0.031, "relaxed_positions_of_atoms_that_moved_over_0.15_angstrom": {"O53": [5.57, 8.37, 0.46], "O57": [5.75, 0.13, 1.36], "O72": [1.97, 6.31, 10.58], "O82": [4.47, 6.36, 1.76], "O92": [2.76, 9.78, 9.59], "O93": [4.15, 5.16, 10.12], "O101": [6.45, 6.03, 0.03], "O104": [3.07, 8.62, 0.83], "O109": [3.97, 7.43, 9.5], "As112": [4.8, 6.63, 10.87]}}, {"charge": "0", "unpaired_electrons": 1, "carriers": "on or beside the defect", "formation_energy_in_r2scan_ev": 8.87, "bonds_of_the_added_As": "O at 1.83, O at 1.84, O at 1.91, O at 2.02, O at 2.07 Å", "atoms_with_most_spin": [{"atom": "As112", "spin": 0.31}, {"atom": "O82", "spin": 0.15, "from_the_added_atom_angstrom": 2.1, "bonds": "Al at 1.76, Al at 1.92, As at 2.07 Å"}, {"atom": "O53", "spin": 0.14, "from_the_added_atom_angstrom": 2.0, "bonds": "Al at 1.85, As at 2.02, Hf at 2.13 Å"}, {"atom": "O93", "spin": 0.12, "from_the_added_atom_angstrom": 1.8, "bonds": "Al at 1.82, As at 1.83, Al at 1.97 Å"}], "unpaired_electrons_tried_in_either_method": [1], "starts": {"HSE06": 1, "r²SCAN": 12}, "largest_force_ev_per_angstrom": 0.026, "relaxed_positions_of_atoms_that_moved_over_0.15_angstrom": {"O72": [2.0, 6.31, 10.55], "O93": [4.14, 5.12, 10.0], "O101": [6.43, 6.02, 0.0], "O104": [3.13, 8.57, 0.82], "O109": [3.91, 7.47, 9.32]}}, {"charge": "−1", "unpaired_electrons": 0, "carriers": "on or beside the defect", "lowest_of_the_charges_tried_at_fermi_levels": "above 2.98 eV", "formation_energy_in_r2scan_ev": 10.74, "correction_included_in_hse06_ev": 0.32, "bonds_of_the_added_As": "O at 1.79, O at 1.90, O at 2.22, O at 2.28 Å", "unpaired_electrons_tried_in_either_method": [0, 2], "starts": {"HSE06": 1, "r²SCAN": 18}, "largest_force_ev_per_angstrom": 0.026, "relaxed_positions_of_atoms_that_moved_over_0.15_angstrom": {"Al16": [0.62, 8.99, 3.65], "O52": [0.87, 7.1, 5.29], "O53": [5.9, 8.77, 0.34], "O101": [6.66, 5.75, -0.03], "As112": [4.64, 6.6, 10.7]}}]}